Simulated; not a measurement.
{"formula": "Ca2OSe", "space_group": "P4/nmm", "property": "spin–orbit splittings at the band edges", "method": {"name": "r²SCAN with spin–orbit coupling", "program": "dft", "known_error": "In our tests on 11 semiconductors with no atom heavier than tellurium, r²SCAN's split-off energies were typically 5% under the measured ones (in Carrier and Wei, arXiv:cond-mat/0403409), while its gaps are usually too narrow, and its spin splittings have had only one test against measurement (Sakano et al., arXiv:1205.3005)."}, "notes": ["The bands, and so the gap, were made self-consistent with spin–orbit coupling, with no atom moved.", "The crystal has an inversion, which with time reversal keeps every level twofold, so no band's spins are split.", "The remaining notes are on the crystal's structure and ground state.", "The gap in r²SCAN is typically 20 to 30% too narrow, by our tests."], "values": {"r²SCAN_gap_without_the_coupling_eV": 2.92, "r²SCAN_gap_with_the_coupling_eV": 2.85, "valence_top_at": "Γ", "conduction_bottom_at": "Γ", "valence_split_off_energy_eV": 0.32, "valence_spin_splitting_meV": 0, "valence_spin_splitting_coefficient_α_eV_Å": 0, "conduction_spin_splitting_meV": 0, "conduction_spin_splitting_coefficient_α_eV_Å": 0}, "structure": {"origin_choice": 2, "cell": {"a": 4.358, "c": 8.685}, "sites": [["Ca", "2a", 0.75, 0.25, 0], ["Ca", "2c", 0.25, 0.25, 0.3396], ["O", "2c", 0.25, 0.25, 0.0841], ["Se", "2c", 0.25, 0.25, 0.684]], "relaxed_in": "r²SCAN", "starting_structure": "a calculated one from the Alexandria database"}, "ground_state": {"method": "r²SCAN", "program": "dft", "energy_above_hull_meV_per_atom": 74, "magnetic_order": "none"}, "notes_on_the_results": {"notes": ["Without the coupling, the valence edge at Γ has three levels within 118 meV. With it, the second pair of levels there lies 77 meV lower than the first, and the third 374 meV lower. That fits one threefold level which the crystal field has split, with a split-off energy of 324 meV, though the levels' orbitals weren't examined.", "Without the coupling, the conduction edge isn't a threefold level that lies clear of the other bands, so it gets no split-off energy."]}, "run_times": {"this_property": ["r²SCAN+SOC single point with band energies (8 atoms, 64 k-points, with a search for the band edges over many further k-points): 11 s on 16 vCPUs (AMD EPYC)."]}}